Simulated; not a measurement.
{"formula": "Tl3AsSe3", "space_group": "R3m", "property": "the elastic constants, and the bulk, shear and Young's moduli", "method": {"name": "small strains, starting from the crystal as relaxed in PBE", "program": "our DFT code", "run_in": "PBE", "as_run": ["Our DFT code strained the relaxed crystal, in PBE."], "in_general": "The cell is strained slightly along each independent direction, its atoms are relaxed, and the elastic constants are read from the stresses, in the ground state's own method and magnetic order. The moduli are Hill's means for a dense polycrystal at 0 K. They say how a perfect crystal gives at first, and nothing of when it yields or breaks. Our DFT code, VASP or ABINIT gives the forces and stresses, and our own scripts fit the constants to them. Outside our DFT code they also relax the atoms, and they correct VASP's stress for its cutoff."}, "notes": ["Our DFT code strained the relaxed crystal, in PBE."], "values": {"bulk_modulus_in_GPa": 12, "shear_modulus_in_GPa": 3, "Young's_modulus_in_GPa": 7}, "structure": {"cell": {"a": 10.237, "c": 7.279}, "sites": [["Tl", "9b", 0.1335, 0.8665, 0], ["As", "3a", 0, 0, 0.5817], ["Se", "9b", 0.1238, 0.8762, 0.4384]], "relaxed_in": "PBE", "starting_structure": "a calculated one from the Materials Project"}, "notes_on_the_results": {"notes": ["Elastic constants in GPa (atoms relaxed under strains of about 1%, x along a and y in the plane of a and b): C₁₁ = 16.3, C₁₂ = 10.5, C₁₃ = 10.5, C₃₃ = 16.0, C₄₄ = 3.3, C₁₄ = 1.6.", "A polycrystal, by Hill's mean: bulk modulus 12.4 GPa, shear modulus 2.7 GPa, Young's modulus 7.5 GPa, Poisson's ratio 0.40."]}, "run_times": {"this_calculation": ["Our DFT code, PBE relaxation in a fixed cell for the elastic constants, 4 runs (7 atoms, 224 k-points): from 39 s (8 steps) to 47 s (10 steps) on 16 vCPUs (AMD EPYC), summing to 2.9 min.", "Our DFT code, PBE relaxation in a fixed cell for the elastic constants (7 atoms, 224 k-points, 1 step): 14 s on 4 vCPUs (Intel Xeon).", "Our DFT code, PBE single point for the elastic constants (7 atoms, 224 k-points): 8 s on 4 vCPUs (Intel Xeon).", "Together these used 47 vCPU-minutes."]}}